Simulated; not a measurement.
{"formula": "Mg5ZnIn6", "space_group": "Immm", "property": "electric field gradients and quadrupole couplings", "method": {"name": "r²SCAN", "program": "dft", "known_error": "In our tests on 74 crystals, 83 quadrupole couplings of various elements lay typically 10% from the measured ones, and within 25% four times in five, though small ones can be far off."}, "notes": ["The gradients are for atoms at rest. Vzz is the tensor's principal value of largest size. A coupling is the size of eQVzz/h, for the isotope's tabulated quadrupole moment Q (Stone, IAEA, INDC(NDS)-0833, 2021). A site's number counts its element's sites in the structure's order.", "Spin–orbit coupling is left out, which can move the gradients at and beside In. In our tests it moved some heavy elements' by next to nothing, and Bi's in Bi₂Se₃ by over half."], "caution": "Some of these results are doubtful; see the notes after them.", "values": {"sites": {"Mg1": {"Vzz_1e21_V_per_m2": 0.02}, "Mg2": {"Vzz_1e21_V_per_m2": 0.06, "asymmetry": 0.16, "isotope": "25Mg", "quadrupole_coupling_size_MHz": 0.305, "highest_NQR_line_MHz": 0.091}, "Mg3": {"Vzz_1e21_V_per_m2": 0.13, "asymmetry": 0.73, "isotope": "25Mg", "quadrupole_coupling_size_MHz": 0.632, "highest_NQR_line_MHz": 0.175}, "Zn": {"Vzz_1e21_V_per_m2": -0.9, "asymmetry": 0.89, "isotope": "67Zn", "quadrupole_coupling_size_MHz": 2.67, "highest_NQR_line_MHz": 0.718}, "In1": {"Vzz_1e21_V_per_m2": 3.4, "asymmetry": 0.7, "Vzz_axis": "along a", "isotope": "115In", "quadrupole_coupling_size_MHz": 63.5, "highest_NQR_line_MHz": 10.2}, "In2": {"Vzz_1e21_V_per_m2": -4.73, "asymmetry": 0.74, "Vzz_axis": "at 24° to its shortest bond (to Mg)", "isotope": "115In", "quadrupole_coupling_size_MHz": 88.3, "highest_NQR_line_MHz": 14.0}}}, "structure": {"cell": {"a": 4.484, "b": 8.768, "c": 13.568}, "sites": [["Mg", "2a", 0, 0, 0], ["Mg", "4i", 0, 0, 0.3441], ["Mg", "4j", 0.5, 0, 0.1699], ["Zn", "2d", 0.5, 0, 0.5], ["In", "4h", 0, 0.2523, 0.5], ["In", "8l", 0, 0.2503, 0.166]], "relaxed_in": "r²SCAN", "starting_structure": "a calculated one from the Alexandria database"}, "ground_state": {"method": "r²SCAN", "program": "dft", "energy_above_hull_meV_per_atom": 35, "magnetic_order": "none"}, "notes_on_the_results": {"notes": ["By Löwdin's projections, In1's p orbital along the axis of Vzz holds 0.81 electrons, and the two across it 0.97 each on average; In2's p orbital along the axis of Vzz holds 1.09 electrons, and the two across it 0.83 each on average. These counts move charge from anions to cations, so they compare only between sites with like neighbours, and to about 0.03 electron. In our tests such counts followed large changes of a gradient, but not always those of about 10%.", "At Mg1, Mg2, Mg3 and Zn, a coarser mesh of k-points may change the gradient by up to a quarter, or by 0.04 × 10²¹ V/m² where it is small.", "At Mg1 the asymmetry comes out as 0.23, and 25Mg's coupling and highest NQR line as 0.117 and 0.035 MHz. Only Vzz is given as a value, and it shows only that the gradient is near zero, since in a metal so small a one may be mostly the k-mesh's noise.", "Where the asymmetry is near 1, Vzz's sign and axis say little."]}, "run_times": {"this_property": ["r²SCAN single point with electric field gradients (12 atoms, 768 k-points): 16 s on 16 vCPUs (AMD EPYC).", "r²SCAN single point with electric field gradients (12 atoms, 324 k-points): 27 s on 4 vCPUs (AMD EPYC).", "r²SCAN single point (12 atoms, 324 k-points): 52 s on 4 vCPUs (Intel Xeon).", "Together these used 9.5 vCPU-minutes."]}}